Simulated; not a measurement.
{"formula": "CdCo2F6", "space_group": "P-31m", "property": "Bader charges", "method": {"name": "r²SCAN+U (U = 2.3 eV on Co), with Bader's analysis of the density", "program": "our DFT code", "known_error": "In our tests on over 100 crystals, our DFT code's and VASP's mean charges of an element differed by 0.01 e in the median, and by about 0.3 e at most, in perchlorates, where our DFT code's match a calculation with all the electrons."}, "notes": ["A Bader charge is not an oxidation state: in a salt it's usually smaller, and in an alloy it also counts how the atoms share the space.", "Our own script averages the atoms' charges, and gives any maximum of the density on a bond between two like atoms of a non-metal or metalloid to those atoms.", "The remaining notes are on the crystal's structure and ground state.", "In our tests on five chlorides and bromides, the gap in r²SCAN with a U was up to 1.5 eV too narrow. We have tested no fluoride, whose gap may be several eV too narrow.", "r²SCAN+U can choose the wrong magnetic order, or give one to a crystal that really has none."], "caution": "The crystal's structure or ground state is in some doubt; see the notes after the results.", "values": {"mean_charges_e": {"Cd": 1.54, "Co": 1.55, "F": -0.77}, "mean_basin_volumes_Å3": {"Cd": 14.5, "Co": 9.2, "F": 13.7}}, "structure": {"cell": {"a": 5.327, "c": 4.681}, "sites": [["Cd", "1a", 0, 0, 0], ["Co", "2d", "1/3", "2/3", 0.5], ["F", "6k", 0.3471, 0, 0.2719]], "relaxed_in": "r²SCAN+U (U = 2.3 eV on Co)", "starting_structure": "a calculated one from the Alexandria database"}, "ground_state": {"method": "r²SCAN+U", "program": "our DFT code", "energy_above_hull_meV_per_atom": 25, "magnetic_order": "antiferromagnetic", "kind_of_order_is_decided_in_this_method": false}, "notes_on_the_results": {"notes": ["The remaining notes are on the crystal's structure and ground state.", "The magnetic order is undecided, since the lowest states are too close to rank with confidence.", "The gap depends on the order: in r²SCAN+U and on the same k-points, another state, with a net moment of 6.0 μB per formula unit, has a gap that is 0.12 eV narrower."]}, "run_times": {"this_property": ["Our DFT code, r²SCAN+U single point with Bader charges (18 atoms, 196 k-points, spin-polarised): 9 s on 16 vCPUs (AMD EPYC)."]}}